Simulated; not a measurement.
{"material": "Sb(0001) on Ta₂O₅(111) (B-type pentoxide structure)", "family": "metal films on oxides and halides", "design": {"metal": "Sb(0001)", "substrate": "Ta2O5(111)"}, "interface": "Sb(0001) on Ta₂O₅(111) (B-type pentoxide structure)", "metal_structure": "α-arsenic", "model": "A clean film on a clean face, at 0 K. It is strained to a common cell with at least six of its atoms to a layer, and never to a smaller one or a multiple of that, even where the two lattices match, so it usually meets the face at many different sites. The work of adhesion is the work to part them, or twice the metal's surface energy if that is less. The contact angle follows from it by the Young–Dupré equation.", "method": "r²SCAN+rVV10 with PAW at 450 eV, in the DFT code. The learned potential PET-MAD searched for the face's reconstruction and the film's placing, and DFT relaxed the lowest that it found, with the ceramic's lower half held and the film's outer layers rigid. There is no dipole correction. Each material's crystal and surface energy, and an insulator's band edges, were calculated once beforehand, and aren't among this design's timed runs.", "check_against_measurements": {"summary": "The work of adhesion was compared with published wetting, mostly read at second hand (Harding 1970, Ogino 1973, Li 1992, Gladkikh 2015, and others). Nearly all is of liquid drops, whose works were divided by 0.78, the median ratio of the liquids' measured tensions to the calculated surface energies. On 46 pairs, changes were 0.73 J/m² off, against 0.84 for predicting none, but changes of substrate alone were no better than predicting none, and Fe, Co and Ni on silica came out about 1 J/m² too low. So the least change is supported only for a change of metal. A single contact angle, fitted to all pairs, does better, at 0.60. Pairs that reacted in the laboratory were left out, though some are allowed here, such as Ti on MgO. The angle was not scored, and the height and the barrier are unchecked. Three pairs that were found later, on Y₂O₃ and BaTiO₃, were missed by 0.4 to 0.6 J/m², and leave those figures nearly as they are. Only 16 of the listed crystals were compared, so the rest are unchecked, as are films of Sb, Bi and compounds.", "properties": {"work of adhesion": {"bar": "missed, with an error in a change of 0.73 J/m² where at most 0.45 was allowed, and 73% of signs right where 80% were needed", "least_change_taken_as_resolved": "0.8 J/m²"}}, "failed": {"a work of adhesion's change between two substrates": "an error in a change of 0.68 J/m², against a bar of 0.45 and 0.60 for predicting no change"}}, "warnings": ["There is no Hubbard U, and no spin unless the metal is a magnet, so electrons that pass to the oxide's cations are poorly described."], "work_of_adhesion_J_per_m2": 0.32, "work_to_part_J_per_m2": 0.32, "work_to_part_before_sides_relax_J_per_m2": 0.36, "work_to_part_by_PET_MAD_J_per_m2": 0.14, "given_back_as_sides_relax_J_per_m2": {"film": 0.0, "ceramic": 0.04}, "contact_angle_degrees": 86, "metal_surface_energy_J_per_m2": 0.3, "ceramic_surface_energy_mean_of_both_faces_J_per_m2": 1.17, "first_layer_above_highest_ceramic_atom_angstrom": 2.45, "first_layer_to_nearest_ceramic_atom": {"Sb–O": {"least_angstrom": 3.04, "mean_angstrom": 3.29, "film_atoms": 6, "film_atoms_near_the_least": 5, "near_means_within_angstrom": 0.35}, "Sb–Ta": {"least_angstrom": 3.27, "mean_angstrom": 3.83, "film_atoms": 6, "film_atoms_near_the_least": 2, "near_means_within_angstrom": 0.35}}, "in_the_top_angstrom_of_a_cell_of_the_bare_face": "5 O and 2 Ta", "area_angstrom2": 100.1, "film_principal_strains": [0.0639, -0.0329], "angle_as_laid_between_film_shortest_in_plane_bond_and_face_shortest_repeat_degrees": 0.0, "k_mesh": [4, 2, 1], "electron_barrier_with_HSE06_edges_eV": 1.47, "ceramic_HSE06_gap_on_its_mesh_eV": 4.79, "barrier_range_over_the_middle_atoms_eV": 0.43, "barrier_definition": "The bulk's HSE06 conduction edge, lined up on the electrostatic potential at the slab's middle atoms, less the slab's r²SCAN+rVV10 Fermi level. The range is the span of those atoms' line-ups. That span is between single sites of a thin, relaxed slab, and isn't the mean's error. In 173 test designs the innermost atoms alone moved the mean by at most about 0.25 eV.", "bulk_HSE06_and_r2SCAN_edges_seconds_on_16_CPUs": 100, "crystals": ["Ta₂O₅ is indexed in C2/c, with a = 12.782 Å, b = 4.846 Å, c = 5.512 Å, β = 104.2°, as DFT relaxed it. It started from the Crystallography Open Database's entry 1528678, of Nb2O5, which PET-MAD relaxed first.", "Sb is indexed in R-3m, with a = 4.328 Å, c = 11.344 Å, as DFT relaxed it. It started from the Crystallography Open Database's entry 9009655, which PET-MAD relaxed first."], "structure_relaxed_by_PET_MAD": {"cell_angstrom": [[-0.453, 7.325, 0.0], [-13.669, 0.0, 0.0], [0.0, 0.0, 32.366]], "elements": ["O", "O", "O", "O", "O", "O", "Ta", "Ta", "O", "O", "Ta", "Ta", "O", "O", "O", "O", "Ta", "Ta", "O", "O", "Ta", "Ta", "O", "O", "O", "O", "O", "O", "O", "O", "O", "O", "O", "O", "Ta", "Ta", "O", "O", "Ta", "Ta", "O", "O", "O", "O", "Ta", "Ta", "O", "O", "Ta", "Ta", "O", "O", "O", "O", "O", "O", "O", "O", "O", "O", "O", "O", "Ta", "Ta", "O", "O", "Ta", "Ta", "O", "O", "O", "O", "Ta", "Ta", "O", "O", "Ta", "Ta", "O", "O", "O", "O", "O", "O", "Sb", "Sb", "Sb", "Sb", "Sb", "Sb", "Sb", "Sb", "Sb", "Sb", "Sb", "Sb", "Sb", "Sb", "Sb", "Sb", "Sb", "Sb", "Sb", "Sb", "Sb", "Sb", "Sb", "Sb", "Sb", "Sb", "Sb", "Sb", "Sb", "Sb", "Sb", "Sb", "Sb", "Sb", "Sb", "Sb"], "positions_angstrom": [[-4.192, 1.044, 5.5], [-11.027, 1.044, 5.5], [-13.609, 6.979, 5.936], [-6.774, 6.979, 5.936], [-6.248, 2.85, 6.247], [-13.083, 2.85, 6.247], [-4.344, 2.67, 6.421], [-11.179, 2.67, 6.421], [-2.36, 2.781, 6.409], [-9.194, 2.781, 6.409], [-4.764, 6.576, 6.381], [-11.599, 6.576, 6.381], [-4.421, 4.797, 5.952], [-11.256, 4.797, 5.952], [-1.029, 4.953, 7.202], [-7.863, 4.953, 7.202], [-0.874, 3.128, 7.468], [-7.709, 3.128, 7.468], [-2.901, 6.97, 7.013], [-9.735, 6.97, 7.013], [-1.045, 6.835, 7.433], [-7.88, 6.835, 7.433], [-5.647, 6.394, 7.989], [-12.482, 6.394, 7.989], [-4.453, 2.05, 8.139], [-11.288, 2.05, 8.139], [-0.198, 1.28, 8.318], [-7.032, 1.28, 8.318], [-6.246, 3.772, 9.036], [-13.081, 3.772, 9.036], [-1.99, 3.111, 9.109], [-8.824, 3.111, 9.109], [-1.056, 6.126, 9.492], [-7.891, 6.126, 9.492], [-5.827, 5.528, 9.813], [-12.662, 5.528, 9.813], [-3.92, 5.445, 9.83], [-10.754, 5.445, 9.83], [-5.615, 1.891, 9.84], [-12.45, 1.891, 9.84], [-5.28, 0.135, 10.263], [-12.114, 0.135, 10.263], [-2.404, 0.711, 10.404], [-9.238, 0.711, 10.404], [-2.498, 6.288, 10.821], [-9.334, 6.282, 10.812], [-4.231, 2.732, 10.81], [-11.063, 2.723, 10.82], [-2.308, 2.684, 10.835], [-9.139, 2.674, 10.839], [-0.253, 2.056, 11.191], [-7.097, 2.053, 11.192], [-6.133, 5.069, 11.574], [-12.988, 5.058, 11.564], [-1.88, 4.408, 11.644], [-8.701, 4.402, 11.638], [-1.096, 6.903, 12.365], [-7.934, 6.906, 12.376], [-3.663, 6.088, 12.573], [-10.516, 6.09, 12.488], [-2.512, 1.784, 12.654], [-9.349, 1.782, 12.711], [-0.236, 1.364, 13.223], [-7.112, 1.364, 13.23], [-5.257, 1.223, 13.653], [-12.074, 1.223, 13.731], [-0.432, 5.065, 13.2], [-7.237, 5.068, 13.203], [-7.098, 3.24, 13.494], [-0.273, 3.239, 13.494], [-3.718, 3.406, 14.703], [-10.578, 3.444, 14.667], [-3.404, 1.625, 14.247], [-10.2, 1.622, 14.341], [-5.769, 5.421, 14.3], [-12.613, 5.434, 14.252], [-3.78, 5.521, 14.3], [-10.625, 5.481, 14.199], [-1.868, 5.35, 14.47], [-8.71, 5.334, 14.422], [-1.369, 1.203, 14.706], [-8.19, 1.225, 14.772], [-3.958, 7.204, 15.177], [-10.756, 7.102, 15.138], [-8.125, 5.496, 17.64], [-6.06, 9.128, 17.679], [-12.703, 5.462, 17.69], [-10.664, 9.14, 17.723], [-17.27, 5.411, 17.767], [-15.201, 9.141, 17.713], [-8.404, 10.338, 19.12], [-5.924, 6.65, 19.168], [-12.977, 10.326, 19.2], [-10.459, 6.642, 19.143], [-17.533, 10.274, 19.221], [-15.028, 6.645, 19.169], [-8.116, 7.727, 21.575], [-5.612, 4.064, 21.575], [-12.672, 7.727, 21.575], [-10.168, 4.064, 21.575], [-17.229, 7.727, 21.575], [-14.724, 4.064, 21.575], [-7.965, 5.285, 23.085], [-5.913, 8.948, 23.085], [-12.522, 5.285, 23.085], [-10.47, 8.948, 23.085], [-17.078, 5.285, 23.085], [-15.026, 8.948, 23.085], [-8.267, 10.169, 25.356], [-5.762, 6.506, 25.356], [-12.824, 10.169, 25.356], [-10.319, 6.506, 25.356], [-17.38, 10.169, 25.356], [-14.875, 6.506, 25.356], [-8.116, 7.727, 26.866], [-5.612, 4.064, 26.866], [-12.672, 7.727, 26.866], [-10.168, 4.064, 26.866], [-17.229, 7.727, 26.866], [-14.724, 4.064, 26.866]]}, "structure_relaxed_by_DFT": {"cell_angstrom": [[-0.453, 7.325, 0.0], [-13.669, 0.0, 0.0], [0.0, 0.0, 32.366]], "elements": ["O", "O", "O", "O", "O", "O", "Ta", "Ta", "O", "O", "Ta", "Ta", "O", "O", "O", "O", "Ta", "Ta", "O", "O", "Ta", "Ta", "O", "O", "O", "O", "O", "O", "O", "O", "O", "O", "O", "O", "Ta", "Ta", "O", "O", "Ta", "Ta", "O", "O", "O", "O", "Ta", "Ta", "O", "O", "Ta", "Ta", "O", "O", "O", "O", "O", "O", "O", "O", "O", "O", "O", "O", "Ta", "Ta", "O", "O", "Ta", "Ta", "O", "O", "O", "O", "Ta", "Ta", "O", "O", "Ta", "Ta", "O", "O", "O", "O", "O", "O", "Sb", "Sb", "Sb", "Sb", "Sb", "Sb", "Sb", "Sb", "Sb", "Sb", "Sb", "Sb", "Sb", "Sb", "Sb", "Sb", "Sb", "Sb", "Sb", "Sb", "Sb", "Sb", "Sb", "Sb", "Sb", "Sb", "Sb", "Sb", "Sb", "Sb", "Sb", "Sb", "Sb", "Sb", "Sb", "Sb"], "positions_angstrom": [[-4.192, 1.044, 5.5], [-11.027, 1.044, 5.5], [-13.609, 6.979, 5.936], [-6.774, 6.979, 5.936], [-6.248, 2.85, 6.247], [-13.083, 2.85, 6.247], [-4.344, 2.67, 6.421], [-11.179, 2.67, 6.421], [-2.36, 2.781, 6.409], [-9.194, 2.781, 6.409], [-4.764, 6.576, 6.381], [-11.599, 6.576, 6.381], [-4.421, 4.797, 5.952], [-11.256, 4.797, 5.952], [-1.029, 4.953, 7.202], [-7.863, 4.953, 7.202], [-0.874, 3.128, 7.468], [-7.709, 3.128, 7.468], [-2.901, 6.97, 7.013], [-9.735, 6.97, 7.013], [-1.045, 6.835, 7.433], [-7.88, 6.835, 7.433], [-5.647, 6.394, 7.989], [-12.482, 6.394, 7.989], [-4.453, 2.05, 8.139], [-11.288, 2.05, 8.139], [-0.198, 1.28, 8.318], [-7.032, 1.28, 8.318], [-6.246, 3.772, 9.036], [-13.081, 3.772, 9.036], [-1.99, 3.111, 9.109], [-8.824, 3.111, 9.109], [-1.056, 6.126, 9.492], [-7.891, 6.126, 9.492], [-5.827, 5.528, 9.813], [-12.662, 5.528, 9.813], [-3.92, 5.445, 9.83], [-10.754, 5.445, 9.83], [-5.615, 1.891, 9.84], [-12.45, 1.891, 9.84], [-5.28, 0.135, 10.263], [-12.114, 0.135, 10.263], [-2.404, 0.711, 10.404], [-9.238, 0.711, 10.404], [-2.503, 6.29, 10.839], [-9.336, 6.282, 10.825], [-4.233, 2.733, 10.812], [-11.066, 2.722, 10.822], [-2.308, 2.682, 10.838], [-9.138, 2.672, 10.847], [-0.252, 2.069, 11.168], [-7.095, 2.068, 11.167], [-6.132, 5.073, 11.567], [-12.992, 5.051, 11.553], [-1.891, 4.41, 11.633], [-8.708, 4.405, 11.627], [-1.09, 6.902, 12.329], [-7.932, 6.909, 12.343], [-3.658, 6.126, 12.574], [-10.525, 6.122, 12.475], [-2.47, 1.81, 12.66], [-9.298, 1.819, 12.725], [-0.234, 1.358, 13.217], [-7.121, 1.364, 13.224], [-5.236, 1.234, 13.581], [-12.053, 1.235, 13.706], [-0.437, 5.063, 13.196], [-7.23, 5.072, 13.208], [-7.073, 3.249, 13.486], [-0.263, 3.242, 13.488], [-3.729, 3.422, 14.667], [-10.6, 3.467, 14.622], [-3.424, 1.635, 14.23], [-10.21, 1.637, 14.357], [-5.778, 5.457, 14.301], [-12.63, 5.476, 14.223], [-3.779, 5.542, 14.315], [-10.635, 5.499, 14.187], [-1.872, 5.367, 14.454], [-8.721, 5.347, 14.383], [-1.338, 1.169, 14.683], [-8.159, 1.204, 14.76], [-3.962, 7.236, 15.168], [-10.756, 7.114, 15.127], [-8.12, 5.48, 17.561], [-6.057, 9.106, 17.581], [-12.709, 5.443, 17.611], [-10.668, 9.137, 17.625], [-17.276, 5.38, 17.684], [-15.211, 9.154, 17.644], [-8.42, 10.333, 19.048], [-5.94, 6.65, 19.106], [-13.004, 10.336, 19.152], [-10.485, 6.642, 19.071], [-17.57, 10.263, 19.174], [-15.06, 6.657, 19.097], [-8.092, 7.714, 21.446], [-5.588, 4.051, 21.446], [-12.649, 7.714, 21.446], [-10.144, 4.051, 21.446], [-17.205, 7.714, 21.446], [-14.701, 4.051, 21.446], [-7.942, 5.272, 22.957], [-5.89, 8.934, 22.957], [-12.498, 5.272, 22.957], [-10.446, 8.934, 22.957], [-17.054, 5.272, 22.957], [-15.002, 8.934, 22.957], [-8.243, 10.155, 25.228], [-5.739, 6.493, 25.228], [-12.8, 10.155, 25.228], [-10.295, 6.493, 25.228], [-17.356, 10.155, 25.228], [-14.852, 6.493, 25.228], [-8.092, 7.714, 26.738], [-5.588, 4.051, 26.738], [-12.649, 7.714, 26.738], [-10.144, 4.051, 26.738], [-17.205, 7.714, 26.738], [-14.701, 4.051, 26.738]]}, "run_times": ["search of a film's placings with PET-MAD (120 atoms): 84 s on 16 vCPUs (AMD EPYC).", "r²SCAN+rVV10 relaxation of a slab, 5 runs (36 to 120 atoms): 47 to 383 s each on 16 vCPUs (AMD EPYC, Intel Xeon).", "r²SCAN+rVV10 levels of a slab (120 atoms): 113 s on 16 vCPUs (AMD EPYC)."]}